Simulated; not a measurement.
{"film": "amorphous Ga₂O₃", "defect": "one added Cl", "series": "Added Cl atoms in amorphous Ga₂O₃, from site to site", "method": "Plane-wave PAW DFT in our DFT code, at the one k-point (¼, ¼, ¼) and at the film's own fixed lattice. r²SCAN found the structures, with the middle of a smooth cutoff at 330 eV in the searches and then at 540 eV. HSE06, DD-PBE0 and HISS are single points at those structures, at 510 eV. DD-PBE0 has 1/ε∞ = 0.307 of exact exchange, by the film's calculated ε∞, and HISS is a double range-separated hybrid. An even number of electrons was relaxed without spin, and then tested for a lower magnetic state in r²SCAN, but not in the hybrids. \"HSE06, relaxed\" is no single point, but has each structure converged again in HSE06. At each charge DFT relaxed starting structures about the site. Where a first round of those gave a form of the wanted sort, with an even number of electrons, a learned potential proposed more. The lowest form of that sort was taken, which needn't be the lowest in the cell. Where hops were searched, it then settled, step by step, into any lower minimum that it reaches with its charge kept, either over less than 0.2 eV or, if that minimum is no hop away, by a way no higher than its lowest hop. The film wasn't annealed about it. Only the ion Cl⁻ was searched, between the film's atoms or in the place of an O that it pushes out. The first starts lay within about 3.5 Å of the chosen O, and were followed wherever they relaxed to. A formation energy has the Fermi level at the same method's conduction edge, counts Cl from ½Cl₂ at rest, and has Kumagai and Oba's correction for a charge's images. The edges are from a 2×2×2 mesh through Γ. Electrons that spread over more than a quarter of the atoms are the band's, and give no value. Atoms' charges and spins, lengths and harmonic wavenumbers are r²SCAN's, the last with all but the defect's own atoms held. A free energy adds the ideal gases, those atoms' modes and an O₂'s spin states, less the chosen O's three modes for each O of the film that those atoms include or replace, and no other change in the film's vibrations or edges. To see whether the glass itself had relaxed, each of r²SCAN's forms was undone and relaxed, which can miss a gain. A form one hop away wasn't, and may include one. It's the end of a hop that was recorded, and others may end lower. In, Ga and Zn count as bonded to O, F or N within 2.65, 2.35 and 2.5 Å, and to Cl within 0.35 more. Two anions are bonded within 2.1 Å, or 2.3 with Cl. A metal's count of O leaves out an added O₂. Its bond to O is broken or made if it passes that length by 0.15 Å on both sides. Coordinates are in Å from the middle of the defect's anions, or from the O that has most of a lone hole, as are a form's distances to the chosen site and to other forms. The film's change leaves out any atom that is added or taken out, with its bonds.", "film's_making": "The film is modelled by 8 cubic, periodic and stoichiometric cells of 180 atoms, with no surface and no hydrogen of their own. A learned potential cooled each from a melt, at 10 K/ps from 1,900 to 700 K, at no pressure. r²SCAN relaxed the cells to zero pressure, though a cube keeps a shear stress of about 1 GPa, and aged them: it put a vacancy (neutral, and +2) or a proton at each O, or a hydride beside each metal atom, relaxed, undid that and relaxed again, and kept any form that was over 0.04 eV lower with no O–O or metal–metal bond. A wider search can still find lower ones. A sputtered or ALD film isn't made so, and its structure may differ.", "known_errors": "At 30 sites of ten such defects in three compositions, r²SCAN's search was repeated with up to twice the starts and other random shakes. Of their 55 forms, 51 kept their energy within 0.05 eV. The other four differed by 0.3 to 0.5 eV (20 to 35% of r²SCAN's mean gap), two each way, so a search can miss a lower form. In cells four times as large, relaxed again in r²SCAN at the lower cutoff and with no new search, 55 formation energies moved by 0.13 eV, and 39 levels by 0.12 (root mean squares; both about 9% of that gap). Those of charged added O, of two holes and of two trapped electrons moved by up to 0.5. At the same structures, 16 r²SCAN levels differed in VASP by 0.04 eV, and 47 formation energies by 0.08 (root mean squares; 3 and 6% of that gap).", "lab_check": "No energy or level of this defect in an amorphous film was compared with a measurement, so those and their trends with composition are unchecked. In crystals, the enthalpies of making ZnCl₂, GaCl₃ and InCl₃ from their metals' oxides and Cl₂, with O₂ given off, were compared with measured ones, at 298 K and with r²SCAN's harmonic modes. HSE06's were 0.06 eV off for each Cl (a root mean square; 25% of these small enthalpies), within our bar of 0.2 eV, r²SCAN's 28%, DD-PBE0's 24% and HISS's 9%. HSE06's changes between metals were off by 12% of the measured changes, within our bar of 50%. None has dispersion, which would lower these open crystals, so errors may cancel there. HSE06's gap of amorphous InGaZnO₄ is 21% under measured ones, and DD-PBE0's and HISS's are 8 to 9% over.", "cell": {"atoms": "Ga72 O108", "side_Å": 12.95, "film's_density_g/cm³": 5.26}, "site": "cell 1, site 108, an O that was chosen at random, apart from its cell's others", "cell's_gap_eV": {"r²SCAN": 2.5, "HSE06": 3.66, "DD-PBE0": 4.97, "HISS": 4.72, "HSE06, relaxed": 3.69}, "calculated_static_permittivity_in_the_correction": 11.1, "charges": [{"charge": "−1", "starting_structures": "45", "it_is": "a chloride ion", "its_anions": [{"atom": "Cl", "its_metals_(and_how_many_O_each_has)": "Ga at 2.30 Å (4 O)", "Bader_charge_e": -0.65}], "from_the_chosen_site_Å": 3.74, "film's_change": {"furthest_move": "O by 0.51 Å", "move_over_0.5_Å": "1 O", "bonds_broken": "1 Ga–O", "bonds_made": "1 Ga–O"}, "atoms_within_3.5_Å_xyz": "Cl 0.00 0.00 0.00; Ga 2.02 -1.03 0.36; O 1.59 -0.70 2.26; O 2.18 -1.06 -1.53; O 0.22 2.90 -0.99; Ga 1.70 2.80 0.10; O 2.75 1.54 -0.98; O -1.40 -1.87 2.33; O -1.91 -2.70 -0.58; O -0.31 1.37 3.06; Ga 1.59 1.04 2.92", "its_own_atoms'_wavenumbers_cm⁻¹": [259, 170, 96], "highest_filled_Kohn–Sham_level,_where_it's_over_the_valence_edge_and_lies_at_the_defect,_from_the_conduction_edge_eV": {"r²SCAN": -1.88, "HSE06": -2.93, "DD-PBE0": -4.19, "HISS": -3.88, "HSE06, relaxed": -2.96}, "formation_energy_eV": {"r²SCAN": -1.06, "HSE06": -1.04, "DD-PBE0": -1.65, "HISS": -1.6, "HSE06, relaxed": -1.06}, "of_which_the_images'_correction_in_r²SCAN_eV": 0.14, "to_add_for_a_free_energy_eV": {"against": "1 bar of Cl₂", "100 °C": 0.32}}], "note_on_the_runs": "A run of rough relaxations has up to four, with the time of all and the steps of the longest.", "run_times": ["rough r²SCAN relaxations of a search, in our DFT code, 13 runs (180 to 181 atoms): 255 to 1,320 s each on 4 vCPUs (AMD EPYC, Intel Xeon).", "relaxations with a learned potential, and not DFT (181 atoms): 7 s on one shared H100.", "r²SCAN relaxation and single point, in our DFT code (181 atoms): 688 s on 8 vCPUs (Intel Xeon).", "single points in HSE06, DD-PBE0, HISS, with the search for lower states, in our DFT code (181 atoms): 45 s on one H100.", "HSE06 relaxation and single point, in our DFT code (181 atoms): 25 s on one H100.", "r²SCAN force constants by finite differences, in our DFT code (181 atoms): 427 s on 8 vCPUs (Intel Xeon).", "the molecule Cl₂ in each method, with its modes, in our DFT code (2 atoms): 120 s on 8 vCPUs (AMD EPYC).", "r²SCAN force constants by finite differences, in our DFT code (180 atoms): 10 s on one H200.", "rough r²SCAN relaxations of a search, in our DFT code (180 atoms): 8 s on one H200.", "r²SCAN relaxation and single point, in our DFT code (180 atoms): 22 s on one H200.", "single points in HSE06, DD-PBE0, HISS, with the search for lower states, in our DFT code (180 atoms): 41 s on one H200.", "HSE06 relaxation and single point, in our DFT code (180 atoms): 21 s on one H200.", "single points in r²SCAN, HSE06, DD-PBE0, HISS, with the search for lower states, in our DFT code (180 atoms): 126 s on one H200.", "single points in HSE06, with the search for lower states, in our DFT code (180 atoms): 99 s on one H200."]}